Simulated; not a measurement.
{"formula": "Cs5PS4Cl2", "space_group": "Amm2", "property": "orbital make-up of the electronic states", "method": {"name": "r²SCAN+rVV10, with Löwdin's projections of the states", "program": "our DFT code", "known_error": "In our tests on 61 crystals, our DFT code and VASP agreed within 0.05 eV on a centre and 1 point on a share nine times in ten, but another choice of orbitals often changes a share by 10 to 60% of itself, and typically moves a centre by 0.1 eV, or by 0.3 for an early metal's d and 0.7 for a metal's p."}, "notes": ["Our DFT code projects the states on free atoms' orbitals, made orthogonal by Löwdin's method, and our own script averages over energy, so counts and shares are approximate.", "A shell's centre is the mean energy of the middle 80% of its filled states, over all its element's atoms, and its marks are the means around their 10% and 90% points. Its count includes its share of the bonds, so a formally empty shell has one too.", "Energies are from the valence-band top, and states are counted down to −17 eV. A shell may have gaps between its marks, so its centre is a mean and needn't be a level. Weight in a distant band can pull a mark far out, and the centre too.", "The shares of the highest filled and the lowest empty state are means over any states that are degenerate with them. Those within 0.3 eV can differ, since a flatter band nearby can outweigh that state.", "The empty d shell of Cs isn't projected on, so the other atoms' shares take in part of that weight.", "These states are calculated without spin–orbit coupling, which would split Cs 5p.", "The remaining notes are on the crystal's structure and ground state.", "The gap in r²SCAN+rVV10 is typically 20 to 30% too narrow, by our tests."], "caution": "Some of these results are doubtful; see the notes after them.", "values": {"filled_shells": {"Cs 5p": {"electrons_per_atom": 6.0, "centre_eV": -7.92, "lower_mark_eV": -8.3, "upper_mark_eV": -7.6}, "P 3p": {"electrons_per_atom": 2.8, "centre_eV": null, "lower_mark_eV": null, "upper_mark_eV": -4.1}, "S 3p": {"electrons_per_atom": 4.9, "centre_eV": -1.46, "lower_mark_eV": null, "upper_mark_eV": -0.1}, "Cl 3p": {"electrons_per_atom": 5.8, "centre_eV": -2.26, "lower_mark_eV": -2.5, "upper_mark_eV": -1.9}}, "shares_within_0.3_eV_of_the_valence_band_top_percent": {"S 3p": 96, "the rest": 4}, "shares_within_0.3_eV_of_the_conduction_band_bottom_percent": {"S 3p": 35, "the rest": 64}, "shares_of_the_highest_filled_state_percent": {"S 3p": 97, "the rest": 3}, "shares_of_the_lowest_empty_state_percent": {"S 3p": 37, "Cl 3p": 1, "the rest": 63}}, "structure": {"cell": {"a": 10.13, "b": 11.129, "c": 8.037}, "sites": [["Cs", "2a", 0, 0, 0], ["Cs", "8f", 0.2657, 0.1852, 0.4939], ["P", "2b", 0.5, 0, 0.9641], ["S", "4c", 0.3338, 0, 0.1117], ["S", "4e", 0.5, 0.1476, 0.8116], ["Cl", "4d", 0, 0.2447, 0.7444]], "relaxed_in": "r²SCAN+rVV10", "starting_structure": "a calculated one, made by putting other elements into a structure from the Materials Project or the Crystallography Open Database and relaxing it with the learned potential PET-OMat"}, "ground_state": {"method": "r²SCAN+rVV10", "program": "our DFT code", "energy_above_hull_meV_per_atom": 85, "magnetic_order": "none"}, "notes_on_the_results": {"notes": ["Part of P 3p lies far down, among the s bands, which pull its lower mark down to −12.0 eV, and can pull its centre too, which comes out at −7.02 eV, so neither is given as a value.", "Part of S 3p lies far down, among the s bands, which pull its lower mark down to −5.0 eV, so that isn't given as a value.", "The highest energy at which Cs 5p holds most of the states is −7.56 eV, and the next band begins 0.45 eV above that.", "The rest of the states lies in shells that aren't named, such as most elements' outer s, or in no orbital, as between the atoms. At the conduction-band bottom it is so large that the named shells are a poor description. Most metals' empty p shells aren't projected on, so their neighbours' counts and shares take in part of that weight."]}, "run_times": {"this_property": ["Our DFT code, r²SCAN+rVV10 single point with density of states (12 atoms, 48 k-points, 486-point k-mesh for the density of states): 91 s on 16 vCPUs (Intel Xeon)."]}}